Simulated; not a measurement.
{"formula": "Pr3UO6Cl3", "space_group": "P6_3/m", "property": "relaxed structure and formation energy", "method": {"name": "r²SCAN", "program": "Our DFT code, and our DFT code for spin–orbit coupling", "known_error": "On compounds of Pa to Cm in our tests, with or without rVV10, it missed over 50 measured formation enthalpies by 0.07 to 0.08 eV per atom and 147 volumes by 2.2% on average."}, "notes": ["A learned potential took the relaxation's first steps, and DFT finished it. No distortion of lower symmetry was looked for, except any that an order of spins or orbitals brings, so the crystal may be unstable against one.", "The values with spin–orbit coupling rest on a further run, with no atom moved. All the others leave it out. With Pa to Cm we haven't tested the coupling's effect on the formation energy against measurement, and it can differ much between functionals and between programs.", "The hull is built from a list of measured and predicted phases of these elements, in the same method. Most of those were relaxed by a learned potential and then loosely by DFT, which in a few left the potential's cell as it was.", "Our list of phases has no other structure of this formula, so none was compared.", "Pr is calculated as trivalent, with its 4f electrons held in the core, so their moment and levels are left out. Its PAW file is pslibrary's, regenerated with an added f projector that was set by agreement with VASP.", "Uranium has no stable isotope, so this crystal is radioactive.", "Where empty 5f levels set the gap, that in r²SCAN can be far narrower than a hybrid functional's, and we haven't tested it against measurement.", "With spin–orbit coupling a gap in r²SCAN is usually too narrow, so it needn't be nearer the real one than the gap without."], "values": {"formation_energy_eV_per_atom": -3.353, "energy_above_hull_meV_per_atom": 0, "band_gap_eV": 1.72, "gap_is_direct": true, "least_direct_gap_eV": 1.72, "density_g_per_cm3": 6.6, "volume_Å3_per_atom": 16.71, "magnetic_order_without_4f_moments": "none", "formation_energy_with_spin_orbit_eV_per_atom": -3.374, "band_gap_with_spin_orbit_eV": 1.55, "least_direct_gap_with_spin_orbit_eV": 1.55, "dimensions_of_bonding": 3, "is_polar": false, "nearest_neighbours_Å": {"U–O": 2.09, "Pr–O": 2.43, "Pr–Cl": 3.02}, "neighbours": {"Pr": "6 O (2 at 2.43, 2 at 2.53 and 2 at 2.68 Å) and 4 Cl (1 at 3.02, 1 at 3.06 and 2 at 3.10 Å)", "U": "6 O at 2.09 Å [UO₆ trigonal prism]", "O": "1 U at 2.09 Å and 3 Pr (1 at 2.43, 1 at 2.53 and 1 at 2.68 Å)", "Cl": "4 Pr (1 at 3.02, 1 at 3.06 and 2 at 3.10 Å)"}, "shortest_distances_of_other_pairs_Å": {"Pr–U": 3.68}, "lowest_mixture_of_other_formulas": [{"formula": "PrOCl", "space_group": "P4/nmm", "share_of_atoms": 0.692, "formation_energy_eV_per_atom": -3.365, "structure_is_from": "the Materials Project"}, {"formula": "UO3", "space_group": "I4/mmm", "share_of_atoms": 0.308, "formation_energy_eV_per_atom": -3.24, "structure_is_from": "our own calculations"}], "energy_above_that_mixture_meV_per_atom": -26}, "structure": {"cell": {"a": 9.475, "c": 5.587}, "sites": [["Pr", "6h", 0.4042, 0.0908, 0.25], ["U", "2c", "1/3", "2/3", 0.25], ["O", "12i", 0.1521, 0.517, 0.0074], ["Cl", "6h", 0.0581, 0.8099, 0.25]], "relaxed_in": "r²SCAN", "before_relaxation": {"source": "a calculated one from the Materials Project", "space_group": "P6_3/m", "cell": {"a": 9.515, "c": 5.611}, "sites": [["Pr", "6h", 0.4047, 0.0908, 0.25], ["U", "2c", "1/3", "2/3", 0.25], ["O", "12i", 0.1517, 0.5169, 0.0069], ["Cl", "6h", 0.059, 0.8114, 0.25]]}}, "notes_on_the_results": {"notes": ["Through its 6 O and 4 Cl, Pr shares faces with 4 Pr, edges with 4 Pr and 3 U, and corners with 4 Pr. Through its 6 O, U shares edges with 9 Pr.", "The formation energy is relative to double hcp Pr, α-U, O₂ molecules and Cl₂ molecules.", "The relaxed crystal is itself among the listed phases, one from the Materials Project, and the Materials Project or the COD lists a sample in its space group.", "Formation energies here have false steps from one lanthanide to the next. In our tests against measurement, and relative to La₂O₃, the sesquioxides in plain r²SCAN are bound too weakly by 0.4 eV for each Pr, 0.25 for Nd and 0.1 for Sm, and too strongly for Tb to Tm. The steps are smaller in alloys. The energy above the hull mostly cancels these steps. These calculations overstate the lanthanides' contraction. In our r²SCAN tests against measured cells, insulators' volumes were typically 2% too large with Pr or Nd and 1 to 2% too small with Dy to Tm, against 0.5% too large with Y, La or Lu. Pr's filled 4f level can really lie above the anions' bands, and narrow the gap greatly. Pr₂O₃'s measured optical gap is 3.9 eV (quoted by Boust et al., arXiv:2110.00400), while in our test HSE06 gave 5.3 with Pr's 4f shell frozen.", "No moments survive from a start with parallel spins.", "The band gap is direct, at Γ.", "The earlier builds can't add it with PAW files that hold 4f electrons in the core. The two runs' gaps are 1.61 eV with the coupling and 1.78 eV without it, and the gap that is given adds that change to the ground state's own."]}, "run_times": {"relaxation_and_ground_state": ["The learned potential PET-OMat, first guess at the structure, which DFT may not use (26 atoms): 7 s on 4 vCPUs (AMD EPYC).", "Our DFT code, r²SCAN single point (26 atoms, 36 k-points, spin-polarised): 47 s on 4 vCPUs (AMD EPYC).", "Our DFT code, r²SCAN single point (26 atoms, 112 k-points): 11 s on 16 vCPUs (AMD EPYC).", "Our DFT code, r²SCAN relaxation (26 atoms, 36 k-points, 7 steps): 42 s on 16 vCPUs (AMD EPYC).", "Our DFT code, r²SCAN single point with band energies (26 atoms, 36 k-points, bands at 53 k-points): 19 s on 16 vCPUs (AMD EPYC).", "Our DFT code, r²SCAN single point with band energies (26 atoms, 36 k-points, bands at 3 k-points): 18 s on 4 vCPUs (AMD EPYC).", "Our DFT code, r²SCAN single point with band energies (26 atoms, 36 k-points, bands at 7 k-points): 33 s on 4 vCPUs (Intel Xeon).", "Our DFT code, r²SCAN+SOC single point with band energies (26 atoms, 36 k-points, bands at 7 k-points, with a search for the band edges over many further k-points): 99 s on 4 vCPUs (AMD EPYC).", "Together these used 33 vCPU-minutes."]}}